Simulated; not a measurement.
{"formula": "Cr3B4", "space_group": "Immm", "property": "core-level shift in X-ray photoemission", "of": {"line": "B 1s", "reference": "ZrB₂, in space group 191"}, "method": {"name": "r²SCAN without spin–orbit coupling, with a core electron lifted to the Fermi level on one atom in a supercell of 84 atoms, and the valence electrons relaxed (ΔSCF). Our own script subtracts the reference crystal's result", "program": "VASP 6.6.1", "known_error": "Our only tests on magnets were ten lines of Fe, Co, Ni, NiO, Co₃Sn₂S₂, CuBi₂O₄ and VN (to which r²SCAN gives moments), of which divalent Cu's lay 1.5 eV below the measured one, and the others from 0.7 below to 0.4 above, while in ionic oxides without moments most lines were about 1 eV too high."}, "notes": ["The spins were started in the crystal's antiferromagnetic order. The reference, ZrB₂, is calculated with no moments allowed, so any shift includes what the moments themselves do.", "The sites of B are numbered as the structure lists them, and a value without a site is the mean over its atoms.", "A positive shift is a higher binding energy than the reference's. The initial-state part is from the level's depth in the ground state, and the screening part is positive where the hole is screened less well than in the reference. Satellites, vibrations and surfaces are left out.", "The level's depth is from the crystal's own cell, and the screening part from two runs of the supercell with the same settings, with the hole and without. There the hole's atom is a species of its own, and the others may have softer PAW files.", "The reference was calculated at its measured structure.", "The remaining notes are on the crystal's structure and ground state.", "r²SCAN puts the magnetic metals Cr, Fe and Co too low in energy beside many of their compounds, so one that has been made can seem unstable, most of all where that element is among its competing phases.", "r²SCAN can give a metal moments that are too large, or that the real one lacks, and can choose the wrong order."], "caution": "The crystal's structure or ground state is in some doubt; see the notes after the results.", "values": {"binding_energy_from_the_fermi_level_eV": 187.57, "binding_energy_shift_eV": -0.33, "initial_state_part_eV": -0.21, "screening_part_eV": -0.12, "binding_energy_from_the_fermi_level_by_site_eV": {"B1": 187.65, "B2": 187.49}, "binding_energy_shift_by_site_eV": {"B1": -0.25, "B2": -0.41}, "initial_state_part_by_site_eV": {"B1": -0.19, "B2": -0.23}, "screening_part_by_site_eV": {"B1": -0.06, "B2": -0.18}, "counted_from": "the Fermi level", "reference_counted_from": "the Fermi level"}, "structure": {"cell": {"a": 2.913, "b": 3.066, "c": 12.849}, "sites": [["Cr", "2a", 0, 0, 0], ["Cr", "4j", 0.5, 0, 0.1853], ["B", "4i", 0, 0, 0.4337], ["B", "4j", 0.5, 0, 0.3592]], "relaxed_in": "r²SCAN", "starting_structure": "a measured one from the Crystallography Open Database"}, "ground_state": {"method": "r²SCAN", "program": "our DFT code", "energy_above_hull_meV_per_atom": 11, "magnetic_order": "antiferromagnetic"}, "notes_on_the_results": {"notes": ["The remaining notes are on the crystal's structure and ground state.", "In its magnetic order, a distortion strains the crystal by up to 0.5%, which is averaged out in the structure that is given."]}, "run_times": {"this_property": ["VASP, r²SCAN ground state with its core levels, 2 runs: 29 s (3 atoms, 8,379 k-points) and 17 min (14 atoms, 756 k-points, spin-polarised) on 16 vCPUs.", "VASP, r²SCAN ΔSCF core-level binding energy from a ground state and a core-hole run, 3 runs: from 12 min (81 atoms, 48 k-points) to 43 min (84 atoms, 36 k-points, spin-polarised) on 16 vCPUs (AMD EPYC), summing to 93 min.", "Together these used 29 vCPU-hours.", "Its runs, timed or not, include those on its reference."]}}